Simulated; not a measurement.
{"series": "Ions by the loss of F from GeF3X, in the gas", "what_changes": "the ligand X", "about": "These values are gathered from the members' own records, and the series may have further members that aren't given here. A pair of members is compared in the methods that have both. The methods disagree on it if two put it in opposite orders, each by more than any stated margin, and it's otherwise too close to tell if one is within that margin. Signs are counted likewise. A percentage is null where the mean size is within the margin. Agreement between methods doesn't show that they're right.", "quantities": [{"quantity": "the threshold at 0 K of dissociative attachment, with the electron on what is lost, in eV", "methods_and_checks": ["A threshold is the least energy that an electron has to bring for the parts at rest, with no barrier or resonance calculated, and a negative one means that the step gives out energy. Single points in PySCF, in a triple-zeta basis with diffuse functions (quadruple zeta for CCSD(T)), on ωB97X-D3(BJ) structures, with a shared spin–orbit shift and, unless the value is vertical, zero-point energy. A member may never have been made. Each ion has the lowest form that any start reached. Other isomers weren't searched for, and may lie lower. Thresholds of attachment aren't checked against measurements."], "members": [{"member": "e⁻ + GeHF3 → GeHF2 + F⁻ (X = H)", "ωB97M-V": 2.07, "PBE0-D3(BJ)": 2.06, "r²SCAN-D4": 2.08, "B2GP-PLYP-D3(BJ)": 2.12, "CCSD(T)": 2.25}, {"member": "e⁻ + GeMeF3 → GeMeF2 + F⁻ (X = Me)", "ωB97M-V": 2.14, "PBE0-D3(BJ)": 2.13, "r²SCAN-D4": 2.14, "B2GP-PLYP-D3(BJ)": 2.17, "CCSD(T)": 2.31}, {"member": "e⁻ + GeF4 → GeF3 + F⁻ (X = F)", "ωB97M-V": 1.86, "PBE0-D3(BJ)": 1.86, "r²SCAN-D4": 1.88, "B2GP-PLYP-D3(BJ)": 1.93, "CCSD(T)": 2.09}, {"member": "e⁻ + GeF3Cl → GeF2Cl + F⁻ (X = Cl)", "ωB97M-V": 1.83, "PBE0-D3(BJ)": 1.82, "r²SCAN-D4": 1.83, "B2GP-PLYP-D3(BJ)": 1.87, "CCSD(T)": 2.03}, {"member": "e⁻ + GeF3Br → GeF2Br + F⁻ (X = Br)", "ωB97M-V": 1.78, "PBE0-D3(BJ)": 1.76, "r²SCAN-D4": 1.78, "B2GP-PLYP-D3(BJ)": 1.82, "CCSD(T)": 1.97}, {"member": "e⁻ + GeF3I → GeF2I + F⁻ (X = I)", "ωB97M-V": 1.7, "PBE0-D3(BJ)": 1.69, "r²SCAN-D4": 1.71, "B2GP-PLYP-D3(BJ)": 1.74, "CCSD(T)": 1.88}, {"member": "e⁻ + GeF3(NH2) → GeF2(NH2) + F⁻ (X = NH2, amido)", "ωB97M-V": 1.98, "PBE0-D3(BJ)": 1.94, "r²SCAN-D4": 1.93, "B2GP-PLYP-D3(BJ)": 2.01, "CCSD(T)": 2.16}, {"member": "e⁻ + GeF3(OH) → GeF2(OH) + F⁻ (X = OH, hydroxo)", "ωB97M-V": 1.94, "PBE0-D3(BJ)": 1.93, "r²SCAN-D4": 1.93, "B2GP-PLYP-D3(BJ)": 1.99, "CCSD(T)": 2.15}], "agreement": {"margin": 0.05, "all methods": {"on_each_member's_sign": {"agree": 8, "disagree": 0}, "on_each_pair's_order": {"agree": 22, "disagree": 0, "too_close_to_tell": 6}}, "PBE0-D3(BJ) against ωB97M-V": {"on_each_member's_sign": {"agree": 8, "disagree": 0}, "on_each_pair's_order": {"agree": 25, "disagree": 0, "too_close_to_tell": 3}, "mean_difference": -0.0138, "mean_absolute_difference_as_percent_of_the_mean_size": 0.7, "mean_absolute_difference_in_changes_between_members_as_percent_of_their_mean_size": 6.5}, "r²SCAN-D4 against ωB97M-V": {"on_each_member's_sign": {"agree": 8, "disagree": 0}, "on_each_pair's_order": {"agree": 23, "disagree": 0, "too_close_to_tell": 5}, "mean_difference": -0.0025, "mean_absolute_difference_as_percent_of_the_mean_size": 0.7, "mean_absolute_difference_in_changes_between_members_as_percent_of_their_mean_size": 12.3}, "B2GP-PLYP-D3(BJ) against ωB97M-V": {"on_each_member's_sign": {"agree": 8, "disagree": 0}, "on_each_pair's_order": {"agree": 24, "disagree": 0, "too_close_to_tell": 4}, "mean_difference": 0.0437, "mean_absolute_difference_as_percent_of_the_mean_size": 2.3, "mean_absolute_difference_in_changes_between_members_as_percent_of_their_mean_size": 8.1}, "CCSD(T) against ωB97M-V": {"on_each_member's_sign": {"agree": 8, "disagree": 0}, "on_each_pair's_order": {"agree": 25, "disagree": 0, "too_close_to_tell": 3}, "mean_difference": 0.192, "mean_absolute_difference_as_percent_of_the_mean_size": 10.1, "mean_absolute_difference_in_changes_between_members_as_percent_of_their_mean_size": 12.6}}}, {"quantity": "the threshold at 0 K of dissociative ionisation, in eV", "methods_and_checks": ["A threshold is the least energy that an electron has to bring for the parts at rest, with no barrier or resonance calculated, and a negative one means that the step gives out energy. Single points in PySCF, in a triple-zeta basis with diffuse functions (quadruple zeta for CCSD(T)), on ωB97X-D3(BJ) structures, with a shared spin–orbit shift and, unless the value is vertical, zero-point energy. A member may never have been made. Each ion has the lowest form that any start reached. Other isomers weren't searched for, and may lie lower. The check that follows covers only the members that are marked as within it. On 16 measured thresholds of dissociative ionisation (of halomethanes, three hydrides and three carbonyls), ωB97M-V is off by a mean of 0.25 eV (2.1%), which passes the limit of 3% that was set beforehand, as do its trends."], "members": [{"member": "e⁻ + GeHF3 → GeHF2⁺ + F + 2 e⁻ (X = H)", "ωB97M-V": 14.37, "PBE0-D3(BJ)": 14.31, "r²SCAN-D4": 14.46, "B2GP-PLYP-D3(BJ)": 14.42, "CCSD(T)": 14.51}, {"member": "e⁻ + GeMeF3 → GeMeF2⁺ + F + 2 e⁻ (X = Me)", "ωB97M-V": 13.72, "PBE0-D3(BJ)": 13.63, "r²SCAN-D4": 13.78, "B2GP-PLYP-D3(BJ)": 13.76, "CCSD(T)": 13.88}, {"member": "e⁻ + GeF4 → GeF3⁺ + F + 2 e⁻ (X = F)", "ωB97M-V": 15.32, "PBE0-D3(BJ)": 15.23, "r²SCAN-D4": 15.37, "B2GP-PLYP-D3(BJ)": 15.36, "CCSD(T)": 15.46}, {"member": "e⁻ + GeF3Cl → GeF2Cl⁺ + F + 2 e⁻ (X = Cl)", "ωB97M-V": 14.58, "PBE0-D3(BJ)": 14.49, "r²SCAN-D4": 14.63, "B2GP-PLYP-D3(BJ)": 14.61, "CCSD(T)": 14.71}, {"member": "e⁻ + GeF3Br → GeF2Br⁺ + F + 2 e⁻ (X = Br)", "ωB97M-V": 14.3, "PBE0-D3(BJ)": 14.2, "r²SCAN-D4": 14.35, "B2GP-PLYP-D3(BJ)": 14.31, "CCSD(T)": 14.42}, {"member": "e⁻ + GeF3(NH2) → GeF2(NH2)⁺ + F + 2 e⁻ (X = NH2, amido)", "ωB97M-V": 13.8, "PBE0-D3(BJ)": 13.7, "r²SCAN-D4": 13.83, "B2GP-PLYP-D3(BJ)": 13.82, "CCSD(T)": 13.92}, {"member": "e⁻ + GeF3(OH) → GeF2(OH)⁺ + F + 2 e⁻ (X = OH, hydroxo)", "ωB97M-V": 14.51, "PBE0-D3(BJ)": 14.41, "r²SCAN-D4": 14.54, "B2GP-PLYP-D3(BJ)": 14.53, "CCSD(T)": 14.63}], "agreement": {"margin": 0.05, "all methods": {"on_each_member's_sign": {"agree": 7, "disagree": 0}, "on_each_pair's_order": {"agree": 20, "disagree": 0, "too_close_to_tell": 1}}, "PBE0-D3(BJ) against ωB97M-V": {"on_each_member's_sign": {"agree": 7, "disagree": 0}, "on_each_pair's_order": {"agree": 21, "disagree": 0}, "mean_difference": -0.09, "mean_absolute_difference_as_percent_of_the_mean_size": 0.6, "mean_absolute_difference_in_changes_between_members_as_percent_of_their_mean_size": 2.3}, "r²SCAN-D4 against ωB97M-V": {"on_each_member's_sign": {"agree": 7, "disagree": 0}, "on_each_pair's_order": {"agree": 20, "disagree": 0, "too_close_to_tell": 1}, "mean_difference": 0.0514, "mean_absolute_difference_as_percent_of_the_mean_size": 0.4, "mean_absolute_difference_in_changes_between_members_as_percent_of_their_mean_size": 3.7}, "B2GP-PLYP-D3(BJ) against ωB97M-V": {"on_each_member's_sign": {"agree": 7, "disagree": 0}, "on_each_pair's_order": {"agree": 21, "disagree": 0}, "mean_difference": 0.03, "mean_absolute_difference_as_percent_of_the_mean_size": 0.2, "mean_absolute_difference_in_changes_between_members_as_percent_of_their_mean_size": 2.7}, "CCSD(T) against ωB97M-V": {"on_each_member's_sign": {"agree": 7, "disagree": 0}, "on_each_pair's_order": {"agree": 20, "disagree": 0, "too_close_to_tell": 1}, "mean_difference": 0.133, "mean_absolute_difference_as_percent_of_the_mean_size": 0.9, "mean_absolute_difference_in_changes_between_members_as_percent_of_their_mean_size": 2.7}}}, {"quantity": "the threshold at 0 K of dissociative attachment, with the electron on what remains, in eV", "methods_and_checks": ["A threshold is the least energy that an electron has to bring for the parts at rest, with no barrier or resonance calculated, and a negative one means that the step gives out energy. Single points in PySCF, in a triple-zeta basis with diffuse functions (quadruple zeta for CCSD(T)), on ωB97X-D3(BJ) structures, with a shared spin–orbit shift and, unless the value is vertical, zero-point energy. A member may never have been made. Each ion has the lowest form that any start reached. Other isomers weren't searched for, and may lie lower. Thresholds of attachment aren't checked against measurements."], "members": [{"member": "e⁻ + GeHF3 → GeHF2⁻ + F (X = H)", "ωB97M-V": 2.74, "PBE0-D3(BJ)": 2.74, "r²SCAN-D4": 2.86, "B2GP-PLYP-D3(BJ)": 2.89, "CCSD(T)": 2.96}, {"member": "e⁻ + GeMeF3 → GeMeF2⁻ + F (X = Me)", "ωB97M-V": 2.95, "PBE0-D3(BJ)": 2.97, "r²SCAN-D4": 3.07, "B2GP-PLYP-D3(BJ)": 3.08, "CCSD(T)": 3.14}, {"member": "e⁻ + GeF4 → GeF3⁻ + F (X = F)", "ωB97M-V": 1.39, "PBE0-D3(BJ)": 1.42, "r²SCAN-D4": 1.55, "B2GP-PLYP-D3(BJ)": 1.54, "CCSD(T)": 1.66}, {"member": "e⁻ + GeF3Cl → GeF2Cl⁻ + F (X = Cl)", "ωB97M-V": 1.32, "PBE0-D3(BJ)": 1.34, "r²SCAN-D4": 1.46, "B2GP-PLYP-D3(BJ)": 1.45, "CCSD(T)": 1.56}, {"member": "e⁻ + GeF3Br → GeF2Br⁻ + F (X = Br)", "ωB97M-V": 1.26, "PBE0-D3(BJ)": 1.27, "r²SCAN-D4": 1.39, "B2GP-PLYP-D3(BJ)": 1.39, "CCSD(T)": 1.49}, {"member": "e⁻ + GeF3(NH2) → GeF2(NH2)⁻ + F (X = NH2, amido)", "ωB97M-V": 2.46, "PBE0-D3(BJ)": 2.48, "r²SCAN-D4": 2.58, "B2GP-PLYP-D3(BJ)": 2.59, "CCSD(T)": 2.67}, {"member": "e⁻ + GeF3(OH) → GeF2(OH)⁻ + F (X = OH, hydroxo)", "ωB97M-V": 1.9, "PBE0-D3(BJ)": 1.94, "r²SCAN-D4": 2.05, "B2GP-PLYP-D3(BJ)": 2.05, "CCSD(T)": 2.15}], "agreement": {"margin": 0.05, "all methods": {"on_each_member's_sign": {"agree": 7, "disagree": 0}, "on_each_pair's_order": {"agree": 21, "disagree": 0}}, "PBE0-D3(BJ) against ωB97M-V": {"on_each_member's_sign": {"agree": 7, "disagree": 0}, "on_each_pair's_order": {"agree": 21, "disagree": 0}, "mean_difference": 0.02, "mean_absolute_difference_as_percent_of_the_mean_size": 1.0, "mean_absolute_difference_in_changes_between_members_as_percent_of_their_mean_size": 1.8}, "r²SCAN-D4 against ωB97M-V": {"on_each_member's_sign": {"agree": 7, "disagree": 0}, "on_each_pair's_order": {"agree": 21, "disagree": 0}, "mean_difference": 0.134, "mean_absolute_difference_as_percent_of_the_mean_size": 6.7, "mean_absolute_difference_in_changes_between_members_as_percent_of_their_mean_size": 2.2}, "B2GP-PLYP-D3(BJ) against ωB97M-V": {"on_each_member's_sign": {"agree": 7, "disagree": 0}, "on_each_pair's_order": {"agree": 21, "disagree": 0}, "mean_difference": 0.139, "mean_absolute_difference_as_percent_of_the_mean_size": 6.9, "mean_absolute_difference_in_changes_between_members_as_percent_of_their_mean_size": 1.3}, "CCSD(T) against ωB97M-V": {"on_each_member's_sign": {"agree": 7, "disagree": 0}, "on_each_pair's_order": {"agree": 21, "disagree": 0}, "mean_difference": 0.23, "mean_absolute_difference_as_percent_of_the_mean_size": 11.5, "mean_absolute_difference_in_changes_between_members_as_percent_of_their_mean_size": 3.8}}}]}